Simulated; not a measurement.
{"formula": "MgCu5Au6", "space_group": "Immm", "property": "plasma frequency and Fermi velocity", "method": {"name": "r²SCAN", "program": "The DFT code and BoltzTraP2 26.3.1", "known_error": "In our tests on 28 metals, its plasma frequencies missed the measured ones by 13% in the median and were mostly too high, most of all in the magnets Fe and FeSn, at 1.7 and 2.6 times the measured."}, "notes": ["BoltzTraP2 interpolated the bands from 4063 irreducible k-points. The sums over the Fermi surface are at 300 K, without spin–orbit coupling. The plasma frequency is Drude's, unscreened. All electrons are taken to have one mean free path λ, which isn't calculated. Correlations that make electrons heavier are left out."], "values": {"plasma_frequency_eV": 7.87, "rms_fermi_velocity_1e5_m_per_s": 11.1, "resistivity_times_mean_free_path_1e-16_ohm_m2": 9.07, "lowest_plasma_frequency_eV": 7.51, "highest_plasma_frequency_eV": 8.15, "resistivity_times_mean_free_path_along_best_axis_1e-16_ohm_m2": 8.46, "resistivity_times_mean_free_path_along_worst_axis_1e-16_ohm_m2": 10.0}, "structure": {"cell": {"a": 4.147, "b": 6.939, "c": 12.446}, "sites": [["Mg", "2a", 0, 0, 0], ["Cu", "2d", 0.5, 0, 0.5], ["Cu", "4i", 0, 0, 0.3292], ["Cu", "4j", 0.5, 0, 0.1629], ["Au", "4h", 0, 0.2381, 0.5], ["Au", "8l", 0, 0.256, 0.1684]], "relaxed_in": "r²SCAN", "starting_structure": "a calculated one from the Alexandria database"}, "ground_state": {"method": "r²SCAN", "program": "dft", "energy_above_hull_meV_per_atom": 20, "magnetic_order": "none"}, "notes_on_the_results": {"notes": ["The plasma frequency is 8.15 eV along c, 7.94 along a and 7.51 along b, with a root mean square of 7.87. On their own k-mesh, these sums have 0.29 states per eV and atom at the Fermi level.", "The resistivity times λ is 8.46 × 10⁻¹⁶ Ω m² along c, 8.87 along a and 10.0 along b, with a harmonic mean of 9.07."]}, "run_times": {"this_property": ["r²SCAN single point with band energies, 15 runs (12 atoms, 240 k-points): from 11 s (bands at 93 k-points) to 30 s (bands at 677 k-points) on 16 vCPUs (AMD EPYC), summing to 6.2 min.", "BoltzTraP2, band interpolation and Boltzmann transport, 4 runs (12 atoms, 7 bands): from 11 s (496 irreducible k-points) to 20 s (1,319 irreducible k-points) on 4 vCPUs (AMD EPYC), summing to 58 s.", "BoltzTraP2, band interpolation and Boltzmann transport (12 atoms, 7 bands, 4,063 irreducible k-points): 56 s on 32 vCPUs (AMD EPYC).", "Together these used 2.2 vCPU-hours."]}}